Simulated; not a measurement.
{"formula": "NiIr2Pt", "space_group": "P4mm", "property": "altermagnetism and spin splitting", "method": {"name": "r²SCAN", "program": "dft", "known_error": "Its classing of a given order agreed with a second analysis for all 137 antiferromagnets in our tests, so it is as sure as the calculated order and structure."}, "notes": ["In the calculated order, spins are opposed in all of the Ni–Ni pairs at 2.71 Å and in none at 3.84 Å. The real crystal's pattern can be another.", "The values leave out spin–orbit coupling."], "caution": "The crystal's structure or ground state is in some doubt; see the notes after the results.", "structure": {"cell": {"a": 2.714, "c": 7.393}, "sites": [["Ni", "1a", 0, 0, 0], ["Ir", "1a", 0, 0, 0.4843], ["Ir", "1b", 0.5, 0.5, 0.2335], ["Pt", "1b", 0.5, 0.5, 0.7568]], "relaxed_in": "r²SCAN", "starting_structure": "a calculated one from the Alexandria database"}, "values": {"is_altermagnet": false, "largest_spin_moment_within_a_sphere_μB": 0.61}, "ground_state": {"method": "r²SCAN", "program": "dft", "energy_above_hull_meV_per_atom": 64, "magnetic_order": "antiferromagnetic", "kind_of_order_is_decided_in_this_method": false}, "notes_on_the_results": {"notes": ["It isn't an altermagnet, since a translation takes one spin's atoms to the other's, which makes the two spins' bands the same at every k-point. None of the orders that were searched is one.", "The remaining notes are on the crystal's structure and ground state.", "The magnetic order is undecided, since the lowest states are too close to rank with confidence. DFT often gives a metal weak moments that the real one lacks, so this one's may not be real."]}}